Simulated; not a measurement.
{"subject": "Diffusion of one Cu adatom on Mo(110) with Mg in a quarter of its top layer", "series": ["Adatoms on Mo(110) with Mg in a quarter of its top layer, in which the adatom changes", "Cu adatoms on Mo(110), with a solute in a quarter of its top layer, in which the solute changes"], "substrate": "The cell has Mg₄Mo₆₀ and one adatom, in 10.89 × 10.89 Å at 109°, and is 22.2 Å high. It was cut from the bcc crystal (a = 3.143 Å in r²SCAN+rVV10), with close-packed rows along x, and its lowest 32 atoms are held. The added element's arrangement is a chosen model, p(2×2), and wasn't compared with others, such as mixed, clustered or misfitted ones. The clean slab was relaxed in each semilocal method, also from one random shake, which found nothing lower by over 0.02 eV. No other reconstruction was tried, whatever the real face does.", "method": {"r²SCAN+rVV10": "Plane-wave PAW in the DFT code, with a cutoff of 450 eV (the middle of a smooth one), 3 × 3 k-points centred on Γ, Gaussian smearing of 0.15 eV extrapolated to zero, and a dipole correction. Sites and saddles were run without spin, unless a test of each found a lower magnetic state. Each site and saddle is converged to 0.03 eV/Å on DFT's own forces, and each saddle's DFT curvature along its path is negative or nearly zero, unless a doubt says otherwise. Forces had an SCF tolerance of 1e-6 eV an atom, which is looser than the default. Each energy had the default, and the program's search for lower electronic states.", "PBEsol": "Converged in the same way at its own lattice constant (-0.4%), with a cutoff of 420 eV. Its points began at r²SCAN+rVV10's, and it had no search of its own for other sites or paths.", "RPBE": "Converged in the same way at its own lattice constant (+1.0%), with a cutoff of 420 eV. Its points began at r²SCAN+rVV10's, and it had no search of its own for other sites or paths.", "search": "The learned potential PET-MAD-S v1.6.0, corrected to this case's 15 r²SCAN+rVV10 points, proposed the structures. From 14 unlike places it found 1 site and traced 3 paths between sites, and 2 exchanges with one surface atom, of which DFT followed the lowest if it came within about 0.6 eV of the hops. Every energy here is DFT's, but which sites a saddle joins, and the stability of each point in other directions, rest on that corrected potential. An exchange that DFT didn't follow can still end far below the adatom's lowest site.", "left_out": "The energies have no zero-point or thermal part, and no spin–orbit coupling. The cell is neutral, and the surface has no defects but those named."}, "known_errors": ["No measurement on a strained, capped, alloyed or partly covered metal was compared. Against 87 measured barriers on flat faces, mostly of metals, r²SCAN+rVV10's median error is 26% (0.08 eV), more often too high than too low, which misses our mark of 20%. Between cases that share an adatom or a substrate and differ by over 0.1 eV, it has the right order in 169 of 186 pairs, with a mean error of 47% of the mean difference. The measurements have errors too, and those of different laboratories sometimes differ severalfold. On the 67 that all three have, the median errors are 25% in r²SCAN+rVV10, 26% in PBEsol and 19% in RPBE.", "Against 26 measured adsorption energies of metal atoms, nearly all on metals, r²SCAN+rVV10's median error is 26% (0.53 eV; always guessing the measured median gives 15%), and it binds too strongly in 21. That misses our mark of 10%.", "A harder search from other starts, begun on another potential, was made for 24 random cases of this sort. It changed none of 31 barriers by over 0.03 eV, and 2 more had a value in only one of the searches. Rearranged structures are only met by chance, and it met one over 0.1 eV below the usual search's lowest in 1 of those cases. In one its lowest site was 1.6 eV (20%) higher.", "In 15 random cases on flat metals, two more layers with a finer k-mesh and more vacuum changed barriers by a mean of 0.01 eV (2% of their mean size) and at most 0.03 eV, and adsorption energies by a mean of 0.04 eV (1% or less of their mean size) and at most 0.14 eV. In 1 case the larger cell gave no barrier. In one more the two cells' lowest sites were unlike structures, 2.8 eV apart.", "In 11 random cases on flat metals, a wider cell changed barriers by a mean of 0.01 eV (3% of their mean size) and at most 0.07 eV, and adsorption energies by a mean of 0.04 eV (1% of their mean size) and at most 0.11 eV. In one more the two cells' lowest sites were unlike structures, 1.1 eV apart."], "meanings": "An adsorption energy is from the clean slab and the free atom, and is negative where the atom binds. A barrier for hopping is the highest saddle on the lowest route that was found from the adatom's lowest site to a copy of it, less that site's energy. A structure counts as rearranged, and not as a site, if an atom of the slab has left its place, or if the adatom lies over 2 Å below where it would touch the slab from above (by covalent radii).", "energies_eV": {"barrier for hopping, in the easiest direction": {"r²SCAN+rVV10": 0.719, "PBEsol": 0.745, "RPBE": 0.584}, "adsorption energy": {"r²SCAN+rVV10": -3.898, "PBEsol": -3.912, "RPBE": -3.092}}, "agreement_between_methods": ["The barrier for hopping spans 0.161 eV among these 3 methods, or 24% of their mean size.", "The adsorption energy spans 0.820 eV among these 3 methods, or 23% of their mean size.", "They agree on the sign of each energy that more than one of them gives."], "rates_per_second": {"about": "At 25, 100, 250 and 400 °C, for crossing one copy of that saddle from the site that its barrier counts from, by transition-state theory with no tunnelling or recrossing. Every method takes r²SCAN+rVV10's prefactors, which treat the adatom alone, on a held slab, as a quantum harmonic oscillator. The prefactors haven't been checked against measurements, and an error of 0.1 eV in a barrier changes a rate 49-fold at 25 °C and 5.6-fold at 400 °C.", "hopping, in the easiest direction": {"prefactor": "4.6e12, 4.6e12, 4.6e12, 4.5e12 (from vibrations of 2.6, 3.0 and 5.1 THz at the site, and 1.5 and 5.8 THz across the saddle)", "r²SCAN+rVV10": "3.2e0, 8.9e2, 5.4e5, 1.9e7", "PBEsol": "1.2e0, 4.0e2, 3.0e5, 1.2e7", "RPBE": "6.1e2, 5.9e4, 1.1e7, 1.9e8", "fastest_over_slowest": "5.3e2, 1.5e2, 36, 16"}}, "routes_in_r²SCAN+rVV10": {"barrier for hopping, in the easiest direction": "Routes of this height span the whole plane. On the corrected potential one of them has 2 moves, of 3.2 and 3.3 Å, and advances by (3.6, 5.1) Å."}, "sites_and_saddles_in_r²SCAN+rVV10": {"lowest site": {"place": "0.3 Å from a threefold site", "nearest_neighbours_A": "2 Mo at 2.55, 1 Mo at 2.60, 1 Mg at 2.90", "height_over_the_clean_slab's_outermost_atom_A": 1.19, "most_displaced_atom_of_the_slab": "Mg, by 0.17 Å", "adatom's_Bader_charge_e": -0.51, "adatom's_Hirshfeld_moment_muB": 0.0, "change_in_the_work_function_eV": -0.08, "atoms_around_the_adatom_A": "Cu 0.00 0.00 0.00; Mo 1.36 1.12 -1.84; Mo -0.61 -1.66 -1.84; Mo -1.54 1.09 -1.79; Mg 2.16 -1.53 -1.20; Mg 0.29 3.57 -1.03; Mg -3.27 -1.47 -1.04; Mo 0.38 -0.27 -3.88"}, "saddle of the hop": {"energy_over_the_lowest_site_eV": 0.719, "place": "0.4 Å from the site atop an atom", "nearest_neighbours_A": "1 Mo at 2.34", "height_over_the_clean_slab's_outermost_atom_A": 1.57, "most_displaced_atom_of_the_slab": "Mg, by 0.17 Å", "adatom's_Bader_charge_e": -0.41, "adatom's_Hirshfeld_moment_muB": 0.0, "change_in_the_work_function_eV": -0.18, "adatom's_rough_share_of_the_motion_along_the_path": 0.96, "atoms_around_the_adatom_A": "Cu 0.00 0.00 0.00; Mo -0.44 -0.01 -2.30; Mg 2.30 -0.02 -1.50; Mo 0.50 -2.55 -2.14; Mg -3.09 0.01 -1.41; Mo -1.35 2.55 -2.15; Mo 1.39 2.54 -2.24; Mo -2.25 -2.54 -2.26"}}, "clean_surface": {"work_function_eV": {"r²SCAN+rVV10": 4.46, "PBEsol": 4.39, "RPBE": 4.17}}, "free_atom": {"moment_muB": {"r²SCAN+rVV10": 1.0, "PBEsol": 1.0, "RPBE": 1.0}}, "run_times": ["r²SCAN+rVV10 relaxation of a bulk metal in the DFT code (1 atoms): 9 s on 8 vCPUs (AMD EPYC).", "r²SCAN+rVV10 relaxation of a clean slab (64 atoms): 404 s on 16 vCPUs (AMD EPYC).", "search for sites and paths on the learned potential PET-MAD-S v1.6.0 (65 atoms): 306 s on 8 vCPUs (AMD EPYC).", "r²SCAN+rVV10 single points that steer the search in the DFT code, 3 runs (65 atoms): 60 to 377 s each on 16 vCPUs (AMD EPYC, AMD EPYC 9755, Intel Xeon).", "search for sites and paths on the learned potential PET-MAD-S v1.6.0, corrected to the DFT points so far, 2 runs (65 atoms): 232 to 257 s each on 8 vCPUs (AMD EPYC).", "r²SCAN+rVV10 points that settle a minimum, and its search for lower states, in the DFT code (65 atoms): 591 s on 16 vCPUs (AMD EPYC).", "r²SCAN+rVV10 points that settle a saddle, and its search for lower states, in the DFT code (65 atoms): 944 s on 16 vCPUs (Intel Xeon).", "r²SCAN+rVV10 single point of a clean slab, with the search for lower states, in the DFT code (64 atoms): 578 s on 16 vCPUs (AMD EPYC).", "r²SCAN+rVV10 states of a free atom in the DFT code (1 atoms): 31 s on 8 vCPUs (AMD EPYC).", "r²SCAN+rVV10 single points for the adatom's vibrations in the DFT code, 2 runs (65 atoms): 545 to 663 s each on 16 vCPUs (AMD EPYC, Intel Xeon).", "PBEsol relaxation of a bulk metal in the DFT code (1 atoms): 7 s on 8 vCPUs (AMD EPYC).", "PBEsol relaxation of a clean slab, 2 runs (64 atoms): 28 to 465 s each on 16 vCPUs (AMD EPYC, Intel Xeon).", "PBEsol single point of a clean slab, with the search for lower states, in the DFT code (64 atoms): 299 s on 16 vCPUs (AMD EPYC).", "PBEsol states of a free atom in the DFT code (1 atoms): 11 s on 8 vCPUs (AMD EPYC).", "PBEsol points that settle a minimum, and its search for lower states, in the DFT code (65 atoms): 194 s on 16 vCPUs (AMD EPYC).", "PBEsol points that settle a saddle, and its search for lower states, in the DFT code (65 atoms): 396 s on 16 vCPUs (Intel Xeon).", "RPBE relaxation of a bulk metal in the DFT code (1 atoms): 7 s on 8 vCPUs (AMD EPYC).", "RPBE relaxation of a clean slab, 2 runs (64 atoms): 32 to 222 s each on 16 vCPUs (AMD EPYC, Intel Xeon).", "RPBE single point of a clean slab, with the search for lower states, in the DFT code (64 atoms): 309 s on 16 vCPUs (AMD EPYC).", "RPBE states of a free atom in the DFT code (1 atoms): 11 s on 8 vCPUs (AMD EPYC).", "RPBE points that settle a minimum, and its search for lower states, in the DFT code (65 atoms): 247 s on 16 vCPUs (AMD EPYC).", "RPBE points that settle a saddle, and its search for lower states, in the DFT code (65 atoms): 813 s on 16 vCPUs (Intel Xeon)."]}